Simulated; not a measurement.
{"material": "amorphous Ti₈₈Y₁₂ oxide", "nominal_atomic_percent": {"O": 65.99, "Ti": 29.93, "Y": 4.08}, "how_its_cells_were_made": "The learned potential PET-MAD-S 1.6 cooled 6 melts of about 100 atoms (starting temperature 2900 to 3200 K) at 65 to 71 K/ps, with its pressure corrected to DFT's, to 45% of their starting temperature, and then to 300 K in a few ps. VASP, in r²SCAN+rVV10 without spin, then relaxed each glass's atoms and volume at 0 K. Springs kept the hot anions from pairing. So fast a quench leaves more disorder than a real glass has, and the composition may really crystallise or unmix.", "cell": "Number 1 of 5. One cell's values scatter about the glass's.", "atoms_in_the_cell": {"O": 66, "Ti": 30, "Y": 4}, "structure": {"method": "A learned potential's quench, last relaxed in r²SCAN+rVV10 by our DFT code.", "cubic_cell_side_angstrom": 10.45, "positions_angstrom": {"O": [[8.33, 0.77, 1.13], [9.95, 4.13, 1.03], [0.24, 5.4, 6.98], [2.31, 7.66, 9.2], [1.72, 4.14, 2.53], [3.82, 2.09, 7.95], [1.13, 2.9, 5.14], [8.85, 1.35, 4.36], [0.14, 8.05, 7.08], [5.93, 9.38, 1.39], [9.73, 3.81, 3.64], [7.68, 3.05, 10.31], [6.36, 2.23, 5.01], [2.32, 9.59, 7.22], [1.09, 0.74, 9.3], [3.65, 8.66, 1.4], [7.37, 5.0, 8.4], [3.53, 1.01, 5.54], [6.57, 10.04, 9.14], [3.49, 5.96, 4.26], [0.72, 5.65, 4.45], [5.23, 10.03, 4.48], [9.59, 9.12, 9.23], [5.23, 1.31, 2.43], [9.72, 8.93, 2.06], [5.41, 4.5, 2.89], [2.52, 6.86, 6.38], [3.74, 6.19, 1.25], [3.67, 3.26, 1.56], [7.35, 8.11, 7.8], [9.05, 2.81, 6.7], [0.13, 8.32, 4.59], [5.88, 5.34, 5.47], [1.19, 8.94, 0.42], [1.78, 7.41, 2.67], [6.59, 2.13, 7.81], [9.05, 6.35, 2.86], [5.94, 7.23, 3.07], [7.67, 9.32, 3.42], [1.89, 5.25, 8.89], [2.74, 0.79, 1.67], [1.57, 2.84, 7.54], [0.27, 1.77, 2.1], [7.78, 10.37, 6.54], [6.25, 5.69, 0.67], [5.45, 7.62, 9.86], [4.9, 9.99, 7.39], [0.0, 0.43, 6.83], [7.6, 3.2, 2.4], [7.82, 7.5, 5.06], [5.03, 7.98, 5.86], [8.06, 8.03, 0.54], [8.58, 5.04, 5.57], [4.99, 6.53, 7.85], [1.85, 3.19, 10.16], [3.71, 10.13, 9.69], [3.5, 4.32, 6.78], [8.84, 1.25, 8.78], [4.68, 4.24, 9.46], [2.54, 8.9, 4.74], [3.71, 3.07, 4.34], [0.71, 6.27, 0.84], [9.85, 6.43, 9.24], [5.18, 1.46, 10.37], [0.9, 0.34, 4.4], [9.88, 3.53, 8.95]], "Ti": [[2.8, 2.68, 6.09], [3.02, 3.71, 8.7], [7.87, 1.58, 5.87], [1.39, 6.81, 7.74], [5.22, 1.06, 8.57], [0.14, 1.74, 8.16], [2.35, 7.27, 0.75], [5.25, 7.41, 1.27], [5.65, 8.39, 8.14], [4.43, 5.92, 6.12], [8.19, 10.01, 8.34], [3.89, 9.6, 5.83], [8.81, 2.57, 1.33], [4.95, 1.5, 4.2], [9.1, 8.01, 3.65], [1.98, 7.02, 4.43], [2.01, 2.57, 1.38], [9.81, 7.95, 0.11], [10.22, 4.34, 5.62], [3.66, 4.45, 3.08], [7.8, 9.59, 1.56], [0.12, 5.12, 2.62], [2.08, 9.65, 9.21], [5.87, 5.67, 9.34], [7.99, 3.16, 8.52], [0.05, 1.87, 3.95], [0.86, 9.53, 6.02], [0.28, 4.88, 9.86], [4.45, 0.11, 1.07], [6.3, 8.36, 4.43]], "Y": [[7.32, 5.09, 3.78], [5.78, 3.33, 1.05], [8.69, 6.54, 7.14], [1.41, 9.65, 2.57]]}}, "density": {"method": "The volume that VASP's r²SCAN+rVV10 gave after the learned potential's quench.", "known_error": "It was 4% from the measured density (root mean square) in 45 oxide glasses and dense films.", "g_per_cm3": 4.14}, "thermal_conductivity": {"method": "Calculated by the harmonic theory of Allen and Feldman, in r²SCAN+rVV10 without spin, by our plane-wave PAW DFT code. That relaxed the cell's atoms again at its volume, to 0.003 eV/Å, and found its force constants by perturbation theory, at 500 eV and Γ. They were interpolated to 4×4×4 wavevectors, with the long-ranged forces of the Born charges. A mode's diffusivity sums its couplings to the others by the heat flux, and we gave that sum's delta function a Gaussian's standard deviation of 1.2 meV, which is four spacings of the lower half of the modes. The modes have Bose–Einstein statistics, and the structure is frozen at every temperature. Anharmonicity, the long free paths of sound waves, any electrons' heat and a film's interfaces are left out.", "known_error": "It usually reads low, and it failed its check on films. For about 55 bulk oxide glasses at room temperature, it gave a median 0.8 of the measured value, and 0.65 to 1.1 for eight in ten. About a quarter of those were measured as diffusivities, which we multiplied by our own heat capacities. For 19 oxide and nitride films the median was 0.8 too, but that range was 0.5 to 1.6, and it predicted the changes between one laboratory's films no better than assuming none. In–Zn and In–Ga–Zn oxides read 0.45 to 0.75, and no oxide of Hf or Zr could be checked. Other temperatures are nearly unchecked, and the cold values can be much lower still, as Si₃N₄'s was at 100 K.", "at_300_k_w_per_m_k": 1.22, "along_x_y_and_z_at_300_k_w_per_m_k": [1.18, 1.27, 1.21], "by_temperature_w_per_m_k": {"100 K": 0.533, "150 K": 0.796, "200 K": 0.987, "250 K": 1.12, "300 K": 1.22, "400 K": 1.35, "500 K": 1.42, "600 K": 1.46}}, "dielectric_response": {"method": "Perturbation theory in r²SCAN+rVV10 by our DFT code, on a shifted 2×2×2 mesh, with the ions' part from the harmonic modes at Γ. One soft mode can dominate that part in a cell.", "known_error": "These weren't themselves checked against measurements. In 356 oxide cells both constants were a median 2% above those of a method in VASP, whose static constant erred by about 25% against measured oxides. That one was 1.6 to 1.8 times too high for five of nine films with much La or Zr, and only 0.4 to 0.6 of the four highest measured constants, those of Nb₂O₅, SrTa₂O₆, LaLuO₃ and a bismuth borate.", "electronic_dielectric_constant": 5.43, "static_dielectric_constant": 29.6, "mean_born_charges_e": {"O": -2.64, "Ti": 5.24, "Y": 4.31}}, "notes_on_the_results": {"remarks": ["One melt gave no relaxation. The relaxation stalled."]}, "run_times": ["r²SCAN+rVV10 relaxation, perturbation theory with a field and Allen–Feldman sums in our DFT code (100 atoms): 493 s on 16 vCPUs (AMD EPYC)."]}